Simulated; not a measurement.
{"formula": "BaGa2GeS6", "space_group": "P1", "property": "refractive index and optical absorption", "method": {"name": "r²SCAN by independent particles, moved to HSE06's gap, without excitons, local fields, phonons or spin–orbit coupling", "program": "dft", "known_error": "In our tests on 54 crystals with direct gaps over 1.2 eV, it missed the refractive index measured below the gap by 3% on average, while Abbe numbers were about a quarter too high, and absorption near the edge was often only half the measured."}, "notes": ["The onsets share the error of HSE06's gap. In our tests on 150 semiconductors to which it gave 1 to 4 eV, HSE06 missed the measured gap by 0.3 eV on average, and was up to about 1 eV too narrow in ionic ones.", "Coordinates of k are in the reciprocal axes of the conventional cell.", "The remaining notes are on the crystal's structure and ground state.", "The gap in r²SCAN is typically 20 to 30% too narrow, by our tests."], "values": {"refractive_index_at_long_wavelengths": 2.31, "electronic_permittivity": 5.33, "refractive_index_at_589_nm": 2.41, "refractive_index_at_589_nm_by_polarisation": {"at 34° from b": 2.39, "at 29° from a": 2.39, "at 59° from c": 2.45}, "birefringence_at_long_wavelengths": 0.05, "birefringence_at_589_nm": 0.06, "abbe_number": 18, "onset_of_direct_absorption_at_1_per_μm_eV": 4.0, "onset_above_band_gap_eV": 0.15, "onset_of_direct_absorption_at_10_per_μm_eV": 4.15, "direct_absorption_at_589_nm_per_μm": 0, "efficiency_of_an_ideal_solar_cell_0.5_μm_thick_by_direct_absorption_percent": 0.0}, "structure": {"cell": {"a": 6.245, "b": 6.287, "c": 6.389, "alpha": 99.55, "beta": 102.36, "gamma": 99.21}, "sites": [["Ba", "1a", 0, 0, 0], ["Ga", "1a", 0.2026, 0.4759, 0.5876], ["Ga", "1a", 0.4652, 0.6126, 0.174], ["Ge", "1a", 0.6181, 0.1887, 0.4479], ["S", "1a", 0.1296, 0.5603, 0.2535], ["S", "1a", 0.2946, 0.1356, 0.5388], ["S", "1a", 0.4277, 0.7439, 0.8619], ["S", "1a", 0.5659, 0.2763, 0.1216], ["S", "1a", 0.748, 0.8777, 0.4159], ["S", "1a", 0.8837, 0.4138, 0.7164]], "relaxed_in": "r²SCAN", "starting_structure": "a calculated one from the Materials Project"}, "ground_state": {"method": "r²SCAN", "program": "dft", "energy_above_hull_meV_per_atom": 0, "magnetic_order": "none"}, "notes_on_the_results": {"notes": ["Every transition is moved up by 0.66 eV, which makes the least direct gap 3.92 eV, as in HSE06. The band gap in HSE06 is 3.85 eV, and without phonons nothing is absorbed between the two.", "The transition across r²SCAN's least direct gap, at a point near k = (0.41, 0.07, −0.45), is weak: its Kane energy 2|p|²/m is 0.05 eV, as a mean over polarisations. The first transition at that point whose mean Kane energy is 1 eV or more lies 1.15 eV higher.", "The polarisations' onsets lie close together: their spread, from where one reaches 1 per μm to where all do, is 0.08 eV.", "Up to 11 eV, the mean ε₂, smoothed, has a peak of 9.7 at 7.4 eV."]}, "run_times": {"this_property": ["HSE06 single point with band energies (10 atoms, 3×3×3 k-mesh, bands at 12 k-points): 27 s on 16 vCPUs (AMD EPYC).", "r²SCAN single point with independent-particle optics, 2 runs (10 atoms, 96 k-points): 44 s (1 k-point for the optics, 25 empty bands) and 9.2 min (50 empty bands) on 4 vCPUs (AMD EPYC).", "Together these used 47 vCPU-minutes."]}}